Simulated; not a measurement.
{"formula": "NiSi", "space_group": "Pmmn", "property": "plasma frequency and Fermi velocity", "method": {"name": "r²SCAN", "program": "The DFT code and BoltzTraP2 26.3.1", "known_error": "In our tests on 28 metals, its plasma frequencies missed the measured ones by 13% in the median and were mostly too high, most of all in the magnets Fe and FeSn, at 1.7 and 2.6 times the measured."}, "notes": ["BoltzTraP2 interpolated the bands from 702 irreducible k-points. The sums over the Fermi surface are at 300 K, without spin–orbit coupling. The plasma frequency is Drude's, unscreened. All electrons are taken to have one mean free path λ, which isn't calculated. Correlations that make electrons heavier are left out.", "The remaining notes are on the crystal's structure and ground state.", "The measured crystal that matches it was made under high pressure, and may be only metastable at normal pressure.", "A real form can lie above another if it is made at high pressure or temperature. DFT can also misrank two forms, as r²SCAN puts rutile above anatase, and hcp Co above bcc."], "values": {"plasma_frequency_eV": 5.04, "rms_fermi_velocity_1e5_m_per_s": 6.61, "resistivity_times_mean_free_path_1e-16_ohm_m2": 13.6, "lowest_plasma_frequency_eV": 4.79, "highest_plasma_frequency_eV": 5.4, "resistivity_times_mean_free_path_along_best_axis_1e-16_ohm_m2": 11.1, "resistivity_times_mean_free_path_along_worst_axis_1e-16_ohm_m2": 16.1}, "measured": ["Measured on NiSi (Pnma): plasma energy 3.8 eV (Drude fit to optical constants)."], "structure": {"origin_choice": 2, "cell": {"a": 2.963, "b": 3.272, "c": 4.669}, "sites": [["Ni", "2a", 0.25, 0.25, 0.1569], ["Si", "2a", 0.25, 0.25, 0.6566]], "relaxed_in": "r²SCAN", "starting_structure": "a measured one from the Crystallography Open Database"}, "ground_state": {"method": "r²SCAN", "program": "dft", "energy_above_hull_meV_per_atom": 61, "magnetic_order": "none"}, "notes_on_the_results": {"notes": ["The plasma frequency is 5.40 eV along c, 4.92 along a and 4.79 along b, with a root mean square of 5.04.", "The resistivity times λ is 11.1 × 10⁻¹⁶ Ω m² along c, 14.6 along a and 16.1 along b, with a harmonic mean of 13.6.", "The remaining notes are on the crystal's structure and ground state.", "The crystal lies 61 meV per atom above another structure of this formula, a measured one (COD 2300558) in space group Pnma."]}, "run_times": {"this_property": ["r²SCAN single point with band energies, 3 runs (4 atoms, 924 k-points): from 5 s (bands at 320 k-points) to 9 s (bands at 702 k-points) on 4 vCPUs (AMD EPYC), summing to 20 s.", "BoltzTraP2, band interpolation and Boltzmann transport, 2 runs (4 atoms, 4 bands): 11 s (264 irreducible k-points) and 15 s (702 irreducible k-points) on 4 vCPUs (AMD EPYC).", "Together these used 3.1 vCPU-minutes."]}}